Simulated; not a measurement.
{"formula": "OsS2", "space_group": "Pa-3", "property": "the band gap in LAK, TASK, mTASK or HLE17, semilocal stand-ins for a hybrid", "method": {"name": "a meta-GGA made for gaps, starting from the crystal as relaxed in r²SCAN", "program": "VASP 6.6.1", "settings": {"functional": "mTASK"}, "run_in": "mTASK", "in_general": "Each meta-GGA is self-consistent on the ground state's structure and magnetic order, without spin–orbit coupling. In our tests against measured gaps, mean errors for s–p semiconductors and wide-gap insulators were: TASK +0.1 and −0.5 eV, mTASK +0.4 and +0.5, LAK −0.2 and −2.4, HLE17 −0.3 and −1.7, and r²SCAN −0.6 and −2.5. All were low for oxides with empty d shells, and TASK averaged −0.7 in oxides and fluorides. VASP gives the levels, and our own scripts find the band edges. Any check in GPAW calls Libxc through a wrapper of our own for LAK and HLE17, and makes some of its PAW files afresh."}, "structure": {"cell": {"a": 5.638}, "sites": [["Os", "4a", 0, 0, 0], ["S", "8c", 0.385, 0.385, 0.385]], "relaxed_in": "r²SCAN", "starting_structure": "a measured one from the Crystallography Open Database"}, "values": {"band_gap_in_mTASK_in_eV": 0.33, "excess_of_the_least_direct_gap_over_the_band_gap_in_mTASK_in_eV": 0.32}, "notes_on_the_results": {"notes": ["Band gap in mTASK, by VASP, on the structure that r²SCAN gave: 0.33 eV, indirect, from a point near k = (0.45, 0, 0) to Γ. The least direct gap is 0.65 eV, at Γ. Here k is in the reciprocal axes of the conventional cell.", "Band gap in r²SCAN itself, by our DFT code in the ground state: 0.15 eV, indirect, from a point near k = (0.45, 0, 0) to Γ."]}, "run_times": {"this_calculation": ["VASP, mTASK ground state and band-edge search (12 atoms, 5×5×5 k-mesh): 2.5 min on 16 vCPUs (Intel Xeon)."]}}